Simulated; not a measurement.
{"step": "MoO2Cl2* → MoO2Cl* + Cl*", "covered_by": "CH3*, 10 in the cell, or 7.4 a nm²", "face": "Mo₃Si(110)", "about": "Part of a network of reactions for the thermal atomic layer deposition of Mo3Si on itself. The slab was cut from the crystal at rev-vdW-DF2's lattice (a = 4.891 Å), and is 6.7 Å thick, with its lowest 44% of atoms held and Si outermost. In rev-vdW-DF2 it had the lowest surface energy of 15 endings of 5 low-index faces that aren't polar, each in its smallest cell, at chemical potentials midway between those of the film's equilibria with its two neighbouring solids. In rev-vdW-DF2's tests of this slab with Cl, CO and an adatom, a finer k-mesh than the energies' moved an energy of adsorption by up to 0.008 eV (0.5%), a wider cell (where the site was the same) by 0.005 eV (0.3%), and more held layers by 0.05 eV (3.1%), where the percentages are of those energies' mean size.", "method": "Plane-wave PAW DFT in our DFT code. rev-vdW-DF2 made the structures and vibrations, from starts that learned potentials proposed, and r²SCAN+rVV10, optB88-vdW and RPBE are single points on those structures. optB88-vdW is close kin to rev-vdW-DF2, so their agreement shows little. RPBE has no dispersion, so it binds large fragments too weakly, to the slab and to each other. A star marks what is adsorbed. Energies are electronic, with no zero-point energy unless they say so. PET-MAD ran with D3 dispersion. The slab is Mo48Si24, with its lowest 32 atoms held, in a cell of 1.35 nm² by 22.5 Å, with a dipole correction. Its k-mesh is 2×2 shifted for structures and 3×3 shifted for energies, which are extrapolated from a Gaussian smearing of 0.2 eV. Each energy had a search for lower electronic states. rev-vdW-DF2's also tested for a magnet, and the other methods have spin only where it found one. In a bond or a structure the slab's atoms are marked (s) and the layer's (l), and z is from the slab's highest atom under the layer alone. Atoms count as bonded within 1.22 times the sum of their covalent radii plus 0.1 Å, and hollows of different stacking aren't told apart. Wavenumbers are with the slab held still, so by the reduced mass the stretch of a bond to one of its atoms is too low, by up to about half where that atom is much the lighter. The layer is held still too, so the stretch of a heavy atom's bond to one of its light atoms can be several times too low. The layer's copies are spectators, and whatever the equation names is added to them. Every structure has that same count, which stay whole on the slab but are arranged anew, and its energy is taken against the layer alone, as its own search arranged it, which needn't be the lowest way. What is added can squeeze the spectators into the rest of a small cell, which can cost more than on a wide face at this coverage. Only a metal atom that is added, bare or in a complex, may bond to spectators, and not if one of its ligands is their like. Any other bond to one counts as another species, and so as another step. Whether such a layer would form, or last at a process's temperature, isn't tested here. Each reactant and product is at its lowest found, in a cell of its own with the whole layer. But MoO2Cl2* was sought by landing the free molecule, so a lower form may lie behind a barrier. A path may pass through such a form, and the values still count from the given one.", "the_layer_alone_in_rev-vdW-DF2": {"copies_by_their_bonds": {"C to 1 Si": 8, "C to 1 Mo": 2}}, "search": "The learned potential PET-MAD began 18 scans and 40 guesses with the bonds half made, tried tops in 96 further arrangements of the spectators, and refined the lowest. DFT tried 2 of its lowest paths, and a lower one may exist. Moves between sites, of the spectators too, are taken to be faster than the step.", "known_errors": ["Against 15 barriers of small molecules on Ru, Rh, Ir and NiAl, derived from measurements (three are those of functionals that match molecular beams, one of them RPBE), the mean absolute error was 0.41 eV (46% of the mean size) in rev-vdW-DF2, 0.50 (55%) in r²SCAN+rVV10, 0.35 (39%) in optB88-vdW and 0.16 (18%) in RPBE. On average rev-vdW-DF2 put the 7 from the gas 0.56 eV (77%) too low, the 5 splittings on the surface 0.29 eV (31%) too low and the 3 recombinations 0.28 eV (22%) too high. In rev-vdW-DF2, 29 differences between them of over 0.2 eV (0.87 on average) were 58% off, and 86% had the right sign. So rev-vdW-DF2 missed our pass mark (0.2 eV and 25%, with differences under 50% off and 85% right in sign). RPBE met it. Trends between faces are barely tested. No measured case had a halogen, a precursor or a large ligand, or was on Mo or a silicide.", "In all 26 whole reactions that were checked against tabulated enthalpies (of metal halides, carbonyls and RuO₄), all four methods put the way from the gaseous precursor to the film too far uphill, by a mean 1.6 to 1.9 eV a molecule (47% to 57% of the mean size). Their spread doesn't show this error, and how it's shared among the steps is unknown.", "That check is of clean faces. Among spectators only two values were checked, water's binding among O on Ru and CO's barrier to burning among O on Rh (with 0.44 of a layer, against the measured 0.5), and the mean absolute error was 0.18 eV (20% of the mean size) in rev-vdW-DF2, 0.33 (37%) in r²SCAN+rVV10, 0.18 (21%) in optB88-vdW and 0.27 (30%) in RPBE. These are too few for a pass.", "A lower arrangement may exist. A fragment that is no step's reactant has seldom had such a start.", "Of 161 random states and tops on covered faces, a search twice as long from another seed found one lower by over 0.1 eV for 29 (18%), by 1.12 eV at most, and only a higher one for 25. It found one for 1 of the 2 that had none.", "In 14 random cases with no spin in the narrower cells, VASP's r²SCAN+rVV10 gave the saddles' heights over their two ends within 0.008 eV of this program's on average (1.0% of their mean size), and 0.04 eV at worst."], "outcome": "The top is a saddle that was converged on DFT's forces, with a negative curvature along its mode. DFT relaxations from its two sides gave the structures before and after it. Those could stop at 0.05 eV/Å, so either may be a shelf and no true minimum.", "top_above_the_reactants_eV": {"covered": {"rev-vdW-DF2": 0.78, "r²SCAN+rVV10": 0.84, "optB88-vdW": 0.75, "RPBE": 0.78, "range": "0.09 eV, 11% of their mean size (0.09 eV without RPBE)"}, "clean": {"rev-vdW-DF2": 0.3, "r²SCAN+rVV10": 0.3, "optB88-vdW": 0.32, "RPBE": -0.01}}, "top_above_the_free_molecule_eV": {"covered": {"rev-vdW-DF2": -0.48, "r²SCAN+rVV10": -0.8, "optB88-vdW": -0.53, "RPBE": 2.47, "range": "3.27 eV, 306% of their mean size (0.32 eV without RPBE)", "signs": "differ, but only by RPBE's"}, "clean": {"rev-vdW-DF2": -2.67, "r²SCAN+rVV10": -2.89, "optB88-vdW": -2.64, "RPBE": -0.98}}, "rise_of_the_top_from_the_clean_face_eV": {"rev-vdW-DF2": 2.19, "r²SCAN+rVV10": 2.09, "optB88-vdW": 2.11, "RPBE": 3.45, "range": "1.36 eV, 55% of their mean size (0.10 eV without RPBE)", "signs": "agree"}, "entrance": "PET-MAD pressed the molecule through the layer onto the slab and lifted it off in several ways, and DFT relaxed only the highest point of the lowest one or two, with the height of its centre held and springs that keep its bonds from stretching far, which can raise it. A point whose layer then moved by over 0.8 Å is passed over, so the easiest way in may be lower. It lay 5.0 Å from the slab, and at -0.32 eV against the free molecule in rev-vdW-DF2. So no clear barrier over the gas was seen, but the potential may hide one further in. The layer moved by up to 0.3 Å in that relaxation, so a point further in may lie higher.", "rates": {"about": "By transition-state theory, at kT/h over the highest in free energy of the top and the two sides, with no tunnelling, diffusion or count of equivalent paths. Where two fragments meet, a constant is per site, and is to be multiplied by both coverages. The adsorbate's atoms vibrate harmonically on a rigid slab, with imaginary modes and those under 50 cm⁻¹ raised to that, which understates the entropy of what is loosely bound. They leave out the layer's own vibrations and the entropy of its arrangements. The products apart have no energy here, so no rise to them is counted.", "°C": [200, 300, 400], "forward": {"rev-vdW-DF2_zero_point_change_to_the_top_eV": -0.01, "rev-vdW-DF2_prefactor_over_the_top_at_300_°C_per_s": "4.1e+12", "log10_rate_constant_per_s": {"rev-vdW-DF2": [4.4, 5.9, 6.9], "r²SCAN+rVV10": [3.8, 5.4, 6.5], "optB88-vdW": [4.8, 6.1, 7.1], "RPBE": [4.5, 5.9, 6.9], "range": [1.0, 0.7, 0.6], "range_without_RPBE": [1.0, 0.7, 0.6]}}, "from_the_gas": {"about": "Of an ideal gas that is trapped at every collision, and then either leaves or takes this step, on 15 sites a nm². It assumes a free way to where the path begins, which may be a ready hole in the layer, so the real chance may be orders of magnitude lower.", "collisions_per_site_and_s_at_10_Pa": [5700.0, 5200.0, 4800.0], "log10_chance_per_collision_if_the_way_in_is_free": {"rev-vdW-DF2": [-1.4, -2.1, -2.6], "r²SCAN+rVV10": [0.0, -0.1, -0.4], "optB88-vdW": [-0.9, -1.7, -2.2], "RPBE": [-32.8, -28.0, -24.7], "range": [32.8, 27.9, 24.3], "range_without_RPBE": [1.4, 2.0, 2.2]}}}, "in_rev-vdW-DF2": {"apart": {"MoO2Cl2*": "Mo to 3 Mo and 3 Si; Cl to 1 Si; O to 2 Mo and 1 Si (×2)"}, "along_the_path": {"before": {"eV_against_the_top_on_the_structures_mesh": -0.78, "parting_Mo1–Cl2_Å": 2.51, "bonded": "Mo to 3 Mo and 3 Si; Cl to 1 Si; O to 2 Mo and 1 Si (×2)"}, "top": {"eV_against_the_top_on_the_structures_mesh": 0.0, "parting_Mo1–Cl2_Å": 3.81, "bonded": "Mo to 3 Mo and 3 Si; Cl to 1 Si; O to 2 Mo and 1 Si (×2)"}, "after": {"eV_against_the_top_on_the_structures_mesh": -0.33, "parting_Mo1–Cl2_Å": 4.07, "bonded": "Mo to 3 Mo and 3 Si; Cl to 2 Mo and 1 Si; O to 2 Mo and 1 Si (×2)"}}, "at_the_top": {"bonds_to_the_slab_Å": {"Mo1–Mo(s)": [2.42, 2.83, 2.85], "Mo1–Si(s)": [2.62, 2.84, 2.96], "Cl2–Si(s)": [2.24], "O4–Si(s)": [1.75], "O4–Mo(s)": [2.16, 2.25], "O5–Si(s)": [1.76], "O5–Mo(s)": [2.19, 2.21]}, "own_bonds_Å": {"Mo1–Cl3": 2.31, "Mo1–O4": 2.19, "Mo1–O5": 2.14}, "bader_charge_e": -2.97, "bader_charges_e": {"Mo1": 0.96, "Cl2": -0.68, "Cl3": -0.54, "O4": -1.37, "O5": -1.35}, "work_function_eV": {"the_layer_alone": 4.2, "with_it": 4.58}, "wavenumbers_cm-1": "30 69 85 124 136 143 190 222 333 344 368 384 450 496 615", "to_the_nearest_spectators_Å": ["Cl2–H(l) 2.45", "Cl2–H(l) 2.62", "O4–H(l) 2.65"], "structure_Å": "Mo1 0.00 0.00 0.74; Cl2 1.56 -3.28 1.91; Cl3 -0.57 -0.55 2.90; O4 2.00 0.73 0.25; O5 0.00 2.10 0.33; Mo(s) -0.66 1.39 -1.66; Mo(s) 1.35 -0.07 -1.74; Mo(s) -1.14 -1.42 -0.85; Si(s) 1.71 2.42 0.60; Si(s) -2.67 0.56 -0.05; Si(s) 1.19 -2.21 -0.02; Mo(s) 3.78 1.20 -0.88; Mo(s) -0.43 4.04 -0.59; H(l) 3.87 -3.23 1.10; H(l) 1.10 -5.80 2.44; H(l) 3.55 -0.71 1.86"}}, "notes": ["In RPBE the reactant lies above the free molecule at this structure, so barriers and rates from that state mean little there."], "doubts": ["Some of these results are doubtful; see the notes after them."], "notes_on_the_results": {"doubts": ["MoO2Cl2*, with the layer, moves an atom of the slab by about 0.93 Å, so it doesn't simply lie on the face as that was cut.", "On PET-MAD 12 of 112 starts of MoO2Cl2* on the clean face broke up, so it may split as it lands. Its state is only the lowest that stayed whole.", "On a rigid slab the saddle has no imaginary mode, so its lowest one is left out of the rates.", "The top, with the layer, moves an atom of the slab by about 0.95 Å, so it doesn't simply lie on the face as that was cut."]}, "run_times": ["a search for a fragment's layers with the learned potential PET-MAD (168 atoms): 8,028 s on 16 vCPUs (AMD EPYC).", "anneals by molecular dynamics, and relaxations with a learned potential, and not DFT (112 atoms): 88 s on one shared H100.", "relaxations with a learned potential, and not DFT (112 atoms): 1 s on one shared H100.", "rev-vdW-DF2 relaxation of a slab in our DFT code, 5 runs (112 atoms): 105 to 300 s each on 16 vCPUs (AMD EPYC, Intel Xeon).", "rev-vdW-DF2 single point on a slab in our DFT code, with a search for lower electronic states, 3 runs (112 to 117 atoms): 39 to 512 s each on 16 vCPUs (AMD EPYC, Intel Xeon).", "a search for a fragment's poses with the learned potential PET-MAD (77 atoms): 791 s on 16 vCPUs (AMD EPYC).", "a search for a step's saddles with the learned potential PET-MAD, 2 runs (77 to 117 atoms): 456 to 3,278 s each on 16 vCPUs (AMD EPYC).", "a search for a fragment's poses among spectators with the learned potential PET-MAD (117 atoms): 1,104 s on 16 vCPUs (AMD EPYC).", "rev-vdW-DF2 search for a saddle and its ends in our DFT code, with the learned potential PET-MAD choosing the steps (117 atoms): 1,647 s on 16 vCPUs (Intel Xeon).", "r²SCAN+rVV10 single point on a slab in our DFT code, with a search for lower electronic states, 2 runs (112 to 117 atoms): 177 to 320 s each on 16 vCPUs (AMD EPYC, Intel Xeon).", "optB88-vdW single point on a slab in our DFT code, with a search for lower electronic states, 2 runs (112 to 117 atoms): 81 to 88 s each on 16 vCPUs (AMD EPYC, Intel Xeon).", "RPBE single point on a slab in our DFT code, with a search for lower electronic states, 2 runs (112 to 117 atoms): 65 to 67 s each on 16 vCPUs (AMD EPYC, Intel Xeon).", "rev-vdW-DF2 force constants of an adsorbate by finite differences in our DFT code (117 atoms): 726 s on 16 vCPUs (Intel Xeon)."]}